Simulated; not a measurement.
{"formula": "LaPt3Al2", "space_group": "P6/mmm", "property": "plasma frequency and Fermi velocity", "method": {"name": "r²SCAN", "program": "The DFT code and BoltzTraP2 26.3.1", "known_error": "In our tests on 28 metals, its plasma frequencies missed the measured ones by 13% in the median and were mostly too high, most of all in the magnets Fe and FeSn, at 1.7 and 2.6 times the measured."}, "notes": ["BoltzTraP2 interpolated the bands from 360 irreducible k-points. The sums over the Fermi surface are at 300 K, without spin–orbit coupling. The plasma frequency is Drude's, unscreened. All electrons are taken to have one mean free path λ, which isn't calculated. Correlations that make electrons heavier are left out."], "values": {"plasma_frequency_eV": 5.73, "rms_fermi_velocity_1e5_m_per_s": 8.56, "resistivity_times_mean_free_path_1e-16_ohm_m2": 13.3, "lowest_plasma_frequency_eV": 3.71, "highest_plasma_frequency_eV": 8.41, "resistivity_times_mean_free_path_along_best_axis_1e-16_ohm_m2": 6.64, "resistivity_times_mean_free_path_along_worst_axis_1e-16_ohm_m2": 26.8}, "structure": {"cell": {"a": 5.642, "c": 3.949}, "sites": [["La", "1a", 0, 0, 0], ["Pt", "3g", 0.5, 0, 0.5], ["Al", "2c", "1/3", "2/3", 0]], "relaxed_in": "r²SCAN", "starting_structure": "a calculated one from the Materials Project"}, "ground_state": {"method": "r²SCAN", "program": "dft", "energy_above_hull_meV_per_atom": 0, "magnetic_order": "none"}, "notes_on_the_results": {"notes": ["The plasma frequency is 3.71 eV in the ab plane and 8.41 along c, with a root mean square of 5.73. On their own k-mesh, these sums have 0.31 states per eV and atom at the Fermi level.", "The resistivity times λ is 26.8 × 10⁻¹⁶ Ω m² in the ab plane and 6.64 along c, with a harmonic mean of 13.3."]}, "run_times": {"this_property": ["r²SCAN single point with band energies, 4 runs (6 atoms, 490 k-points): from 14 s (bands at 70 k-points) to 23 s (bands at 320 k-points) on 4 vCPUs (AMD EPYC), summing to 70 s.", "r²SCAN single point with band energies (6 atoms, 490 k-points, bands at 360 k-points): 7 s on 16 vCPUs (AMD EPYC).", "BoltzTraP2, band interpolation and Boltzmann transport, 3 runs (6 atoms, 6 bands): from 11 s (171 irreducible k-points) to 15 s (70 irreducible k-points) on 4 vCPUs (AMD EPYC), summing to 38 s.", "Together these used 9.1 vCPU-minutes."]}}